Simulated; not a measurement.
{"series": "The coherent twin boundary on (1 1 2) in bcc Fe, by normal strain", "what_changes": "the normal strain", "about": "These values are gathered from the members' own records, and the series may have further members that aren't given here. A pair of members is compared in the methods that have both. The methods disagree on it if two put it in opposite orders, each by more than any stated margin, and it's otherwise too close to tell if one is within that margin. Signs are counted likewise. A percentage is null where the mean size is within the margin. Agreement between methods doesn't show that they're right.", "quantities": [{"quantity": "the fault's energy, in mJ/m²", "methods_and_checks": [{"for": ["−3% of normal strain", "+3% of normal strain"], "about": "The strain lies along the normal, with the plane's lattice held, and the crystal free to shear. Boundaries of this sort haven't been checked against measurements. The effect of strain or of carriers hasn't been checked against measurements."}, {"for": ["none"], "about": "Boundaries of this sort haven't been checked against measurements."}], "members": [{"member": "−3% of normal strain"}, {"member": "none"}, {"member": "+3% of normal strain"}]}]}